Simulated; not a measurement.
{"formula": "Fr2TlMo3F12", "space_group": "R-3m", "property": "magnetic ordering temperature, exchange couplings and magnons", "method": {"name": "r²SCAN+U (U = 2.7 eV on Mo) fit to collinear orders' energies, with a classical Monte Carlo", "program": "The DFT code and UppASD 6.0.2", "known_error": "On oxides and fluorides with a U it was mostly too low, and came within a quarter of the measured ordering temperature for 7 of 9 in our first test but only 1 of 11 in a second, where it gave 0.1 to 2 times the measured one, and it was far too high for a ferromagnetic iodide."}, "notes": ["These values belong to the calculated collinear order, which may well not be the real one, and another order would have others.", "The couplings are from the energies of collinear orders, with the relaxed crystal held. 14 runs were made, in cells of up to 36 atoms. The k-meshes have 15 to 27 points. The order's distortion, which is averaged out of the structure, is left out of these runs too. It lowers the calculated order, so the model can understate that order's stability and its ordering temperature.", "The model leaves out anisotropy, which can hold a collinear order against a small gain.", "The Curie–Weiss temperature is much rougher than an ordering temperature, and can have the wrong sign where couplings compete.", "A coupling's neighbours are the number of such pairs that an atom of its first site has, on average.", "With the same couplings, quantum spins S would have mean-field and Curie–Weiss temperatures (S + 1)/S times as large as these classical ones.", "With a U the couplings and magnons may still be too strong. Classical spins order too low, which can hide that in the temperature.", "The values leave out spin–orbit coupling.", "The remaining notes are on the crystal's structure and ground state.", "Nearly all the compounds of Fr from which the hull is built are copies of like elements' compounds, so a missing competing phase is likelier than usual.", "The gap in r²SCAN+U may be too narrow, but a U on Mo or W can also open a gap in a crystal that is really a metal.", "r²SCAN+U can choose the wrong magnetic order, or give one to a crystal that really has none."], "caution": "Some of these results are doubtful; see the notes after them.", "structure": {"cell": {"a": 7.857, "c": 19.569}, "sites": [["Fr", "6c", 0, 0, 0.3824], ["Tl", "3a", 0, 0, 0], ["Mo", "9d", 0.5, 0, 0.5], ["F", "18h", 0.1303, 0.8697, 0.1538], ["F", "18h", 0.1494, 0.8506, 0.7304]], "relaxed_in": "r²SCAN+U (U = 2.7 eV on Mo)", "starting_structure": "a guess, made by putting other elements into another crystal's structure, with its cell estimated from like compounds, by learned potentials and a fit to DFT's volumes"}, "values": {"curie_temperature_K": null, "mean_field_temperature_K": null, "curie_weiss_temperature_K": -16, "model_keeps_the_order": false, "magnon_bandwidth_meV": null, "mean_spins_with_what_they_induce_μB": {"Mo": 3.0}, "chief_couplings": [{"pair": "Mo–Mo", "distance_Å": 3.93, "neighbours": 4, "spins": "67% opposed", "J_meV": -1.06}, {"pair": "Mo–Mo", "distance_Å": 6.8, "neighbours": 4, "spins": "67% opposed", "J_meV": 0.01}, {"pair": "Mo–Mo", "distance_Å": 7.86, "neighbours": 4, "spins": "parallel", "J_meV": 0.02}, {"pair": "Mo–Mo", "distance_Å": 7.95, "neighbours": 4, "spins": "parallel", "J_meV": 0.0}]}, "ground_state": {"method": "r²SCAN+U", "program": "dft", "energy_above_hull_meV_per_atom": 3, "magnetic_order": "ferrimagnetic", "kind_of_order_is_decided_in_this_method": false}, "notes_on_the_results": {"notes": ["They are fitted to E = −Σ J e·e over pairs of unit vectors, so a positive J favours parallel spins. There are 7 couplings, out to 7.9 Å, which take in those of longer bonds. Of the couplings, 3 are too small to tell from none, and taken as none. The fit misses the energies by 0.00 meV per spin, where those energies span 2.8 meV per spin.", "All of one atom's couplings add up to: Mo +1.50 meV. In such a sum each counts as positive where it favours this order. In the model, parallel spins lie 2.8 meV per spin above this order, with the structure held.", "Cooled in UppASD, the model ends in a spiral or canted state, 0.35 meV per spin below this order. That gain is 31.9% of the cooled state's energy. In that state the Mo–Mo pairs at 3.93 Å that are parallel in this order have a mean cosine of −0.50, and the Mo–Mo pairs at 3.93 Å that are opposed in this order have a mean cosine of −0.50.", "In a classical Monte Carlo (UppASD) the cooled state orders at 0.73 K, against 8.5 K in mean field. Since that state isn't the collinear order that was calculated, neither of its temperatures is given as a value. In one direction its order has next to no stiffness, since its layers or chains are hardly coupled or since couplings cancel, and a lone layer or chain of such spins never quite orders. So the Monte Carlo's figure is only an estimate: the temperature at which the order spreads across the finite sample that was simulated, or across one of its layers. Whether and where the real crystal orders would depend on its anisotropy and on quantum fluctuations, which are left out. In a ferrimagnet the Curie–Weiss temperature describes only the susceptibility far above the transition, and says little about the transition itself.", "The remaining notes are on the crystal's structure and ground state.", "The magnetic order is undecided, since the lowest states are too close to rank with confidence.", "The gap depends on the order: in r²SCAN+U and on the same k-points, another state, with opposed spins and no net moment, has a gap that is 0.36 eV wider.", "In its magnetic order, a distortion strains the crystal by up to 0.3% and shifts atoms by up to 0.02 Å, which is averaged out in the structure that is given."]}, "run_times": {"this_property": ["r²SCAN+U single point, 4 runs (spin-polarised): from 53 s (18 atoms, 3×3×3 k-mesh) to 2.0 min (36 atoms, 16 k-points) on 4 vCPUs (Intel Xeon), summing to 5.7 min.", "r²SCAN+U single point, 10 runs (36 atoms, spin-polarised): from 31 s (15 k-points) to 67 s (18 k-points) on 16 vCPUs (Intel Xeon), summing to 8.0 min.", "UppASD, classical Heisenberg Monte Carlo temperature scan with the model's ground state (3 spins and 24 couplings per cell, supercells of some thousands of spins): 52 s on 16 vCPUs (AMD EPYC).", "Together these used 2.8 vCPU-hours."]}}